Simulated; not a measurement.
{"formula": "Cu2CoF8", "space_group": "P-1", "property": "refractive index and optical absorption", "method": {"name": "r²SCAN+U+rVV10 by independent particles, moved to HSE06's gap, without excitons, local fields, phonons or spin–orbit coupling", "program": "dft", "known_error": "We have no test on magnets, and in our tests on 54 other crystals with direct gaps over 1.2 eV, it missed the refractive index measured below the gap by 3% on average."}, "notes": ["HSE06 can hold up moments and open a false gap in a compound that is really a metal, as many with one d electron or a mixed valence are.", "The onsets share the error of HSE06's gap. In our tests on 44 magnetic insulators of 3d metals, HSE06 missed the measured gap, mostly an edge of absorption, by 0.7 eV on average, and was usually too wide.", "The remaining notes are on the crystal's structure and ground state.", "r²SCAN+U+rVV10 can choose the wrong magnetic order, or give one to a crystal that really has none.", "With a U, an order of the d orbitals can distort a crystal far more than it really does."], "caution": "Some of these results are doubtful; see the notes after them.", "structure": {"cell": {"a": 4.78, "b": 5.124, "c": 5.426, "alpha": 88.77, "beta": 76.38, "gamma": 84.8}, "sites": [["Cu", "2i", 0.4795, 0.2718, 0.3601], ["Co", "1a", 0, 0, 0], ["F", "2i", 0.2223, 0.1422, 0.1892], ["F", "2i", 0.2455, 0.6786, 0.9607], ["F", "2i", 0.271, 0.6042, 0.4588], ["F", "2i", 0.2868, 0.0791, 0.6803]], "relaxed_in": "r²SCAN+U+rVV10 (U = 2.3 eV on Co)", "starting_structure": "a calculated one from the Alexandria database"}, "values": {"refractive_index_at_long_wavelengths": 2.63, "electronic_permittivity": 6.9, "refractive_index_at_589_nm": 1.92, "refractive_index_at_589_nm_by_polarisation": {"at 28° from b": 1.39, "at 42° from a": 2.03, "at 38° from c": 2.24}, "birefringence_at_long_wavelengths": 1.392, "birefringence_at_589_nm": 0.847, "abbe_number": null, "onset_of_direct_absorption_at_1_per_μm_eV": 0.77, "onset_above_band_gap_eV": 0.0, "onset_of_direct_absorption_at_10_per_μm_eV": 0.79, "direct_absorption_at_589_nm_per_μm": 0.43, "efficiency_of_an_ideal_solar_cell_0.5_μm_thick_by_direct_absorption_percent": 17.9}, "ground_state": {"method": "r²SCAN+U+rVV10", "program": "dft", "energy_above_hull_meV_per_atom": 62, "magnetic_order": "antiferromagnetic"}, "notes_on_the_results": {"notes": ["Every transition is moved up by 0.46 eV, which makes the least direct gap 0.77 eV, as in HSE06. That is also its band gap.", "The transition across r²SCAN+U+rVV10's least direct gap is weak: its Kane energy 2|p|²/m is 0.04 eV, as a mean over polarisations. No transition at that point up to 3.0 eV higher has a mean Kane energy of 1 eV. But absorption is strong just above that gap, so the transition across the least direct gap doesn't describe the edge.", "Some polarisation reaches 1 per μm at 0.77 eV, but from 1.80 to 2.17 eV none does, and only at 2.25 eV do they all. The first polarisation lies at 19° from b and the last at 44° from b, 27° apart. In between, the strongest absorption falls back to 0.00 per μm, at 1.93 eV.", "Up to 8 eV, the mean ε₂, smoothed by 0.1 eV, has 5 peaks, of which the lowest in energy and the most prominent are 16 at 0.9 eV, 1.1 at 2.3 eV, 5.3 at 3.7 eV and 1.5 at 6.2 eV.", "Light of 589 nm lies above the direct gap, so the index there is the real part of a complex one, which we haven't tested and which can change fast with the wavelength. The mean index rises by 0.2363 from 656 to 486 nm, for an Abbe number of 3.9, which doesn't count, since the crystal absorbs at or near those wavelengths.", "Sunlight (AM1.5G) offers 56.2 mA/cm² above the band gap of 0.77 eV, of which a film 500 nm thick on a mirror, with no reflection at its front, absorbs 40.4. With only the radiative loss of a perfect absorber with that gap, a film's efficiency would be 17.9%. That is as uncertain as the absorption near the edge.", "The shift exceeds the gap that it corrects, so the strength of the absorption near the edge is uncertain. Where that absorption is strong, the index is uncertain too, even at long wavelengths. In a magnet one shift for all transitions is crude, and those within an ion's own shell, which colour many such crystals, are missing.", "A weaker band lies below the main absorption, and the onset at 1 per μm may be either's.", "The remaining notes are on the crystal's structure and ground state.", "The crystal's relaxation began in space group C2/m with 11 atoms in the primitive cell, and didn't keep that symmetry.", "The crystal has moments on Cu, which has no U, and in our tests on such compounds the gap in r²SCAN+U+rVV10 was typically a third of HSE06's."]}, "run_times": {"this_property": ["HSE06 single point with band energies, 2 runs (22 atoms, 36 k-points, bands at 6 k-points, spin-polarised): 78 to 91 s each on 16 vCPUs (AMD EPYC).", "PBEsol+U single point, 2 runs (22 atoms, 12 k-points, spin-polarised): 10 to 12 s each on 4 vCPUs (AMD EPYC).", "PBEsol+U search for the lowest filling of the orbitals (22 atoms, 12 k-points, spin-polarised, light settings): 67 s on 4 vCPUs (AMD EPYC).", "r²SCAN+U+rVV10 single point with independent-particle optics (22 atoms, 160 k-points, 80-point k-mesh for the optics, 180 bands, k·p interpolation between the k-points, spin-polarised): 74 s on 16 vCPUs (AMD EPYC).", "r²SCAN+U+rVV10 single point with independent-particle optics (22 atoms, 160 k-points, 1 k-point for the optics, 36 empty bands, spin-polarised): 94 s on 16 vCPUs (AMD EPYC).", "Together these used 96 vCPU-minutes."]}}